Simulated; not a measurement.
{"formula": "Y2Ta4Al3N3", "space_group": "C2/c", "property": "orbital make-up of the electronic states", "method": {"name": "r²SCAN, with Löwdin's projections of the states", "program": "our DFT code", "known_error": "In our tests on 61 crystals, our DFT code and VASP agreed within 0.05 eV on a centre and 1 point on a share nine times in ten, but another choice of orbitals often changes a share by 10 to 60% of itself, and typically moves a centre by 0.1 eV, or by 0.3 for an early metal's d and 0.7 for a metal's p."}, "notes": ["Our DFT code projects the states on free atoms' orbitals, made orthogonal by Löwdin's method, and our own script averages over energy, so counts and shares are approximate.", "A shell's centre is the mean energy of the middle 80% of its filled states, over all its element's atoms, and its marks are the means around their 10% and 90% points. Its count includes its share of the bonds, so a formally empty shell has one too.", "What a shell has below the lowest energy that is counted, as in the 2s bands of N, O and F, is left out, so its count can be short.", "Energies are from the Fermi level, and states are counted down to −12 eV. A shell may have gaps between its marks, so its centre is a mean and needn't be a level. Weight in a distant band can pull a mark far out, and the centre too.", "Densities of states are of both spins, and are converged to about 5%, except beside narrow peaks and in dips. Those at the Fermi level are averaged over about 0.1 eV, so beside a steep edge they take in its tail.", "The rest of the states lies in shells that aren't named, such as most elements' outer s, or in no orbital, as between the atoms. Most metals' empty p shells aren't projected on, so their neighbours' counts and shares take in part of that weight.", "The d shell of Y is wide enough to take in part of the neighbours' states, so its weight in the filled states and at the Fermi level can be too high.", "These states are calculated without spin–orbit coupling, which would split Ta 5d."], "structure": {"cell": {"a": 9.583, "b": 5.533, "c": 14.285, "beta": 103.24}, "sites": [["Y", "8f", 0.041, 0.0808, 0.8845], ["Ta", "8f", 0.1105, 0.4089, 0.079], ["Ta", "8f", 0.2268, 0.4209, 0.4208], ["Al", "4e", 0, 0.4263, 0.25], ["Al", "8f", 0.2447, 0.1595, 0.251], ["N", "4c", 0.25, 0.25, 0], ["N", "8f", 0.0837, 0.2506, 0.5]], "relaxed_in": "r²SCAN", "starting_structure": "a calculated one from the Open Quantum Materials Database"}, "values": {"filled_shells": {"Y 4d": {"electrons_per_atom": 2.1, "centre_eV": -2.75, "lower_mark_eV": -6.8, "upper_mark_eV": -0.3}, "Ta 5d": {"electrons_per_atom": 3.7, "centre_eV": -3.23, "lower_mark_eV": -6.8, "upper_mark_eV": -0.5}, "Al 3p": {"electrons_per_atom": 2.4, "centre_eV": -3.26, "lower_mark_eV": -7.0, "upper_mark_eV": -1.2}, "N 2p": {"electrons_per_atom": 4.0, "centre_eV": -6.11, "lower_mark_eV": -7.4, "upper_mark_eV": -4.1}}, "states_at_the_fermi_level_per_eV_per_atom": 0.43, "mean_states_per_eV_per_atom_in_ranges_from_the_fermi_level": {"−1.5 to 0 eV": 0.39, "−0.3 to 0 eV": 0.43, "0 to 0.3 eV": 0.45, "0 to 1.5 eV": 0.48}, "shares_at_the_fermi_level_percent": {"Ta 5d": 57, "Y 4d": 18, "Al 3p": 9, "N 2p": 6, "the rest": 9}, "states_at_the_fermi_level_per_eV_per_atom_of_its_element": {"Y 4d": 0.47, "Ta 5d": 0.73, "Al 3p": 0.15, "N 2p": 0.11}}, "ground_state": {"method": "r²SCAN", "program": "our DFT code", "energy_above_hull_meV_per_atom": 134, "magnetic_order": "none"}, "notes_on_the_results": {"notes": ["Within 1.5 eV of the Fermi level the density of states, per eV and atom and averaged over about 0.1 eV, is highest (0.64) at the upper end of that range. Within 1.5 eV of the Fermi level it is lowest (0.22) at −0.80 eV."]}, "run_times": {"this_property": ["Our DFT code, r²SCAN single point with density of states (24 atoms, 8×8×8 k-mesh, 14×14×14 k-mesh for the density of states): 3.6 min on 16 vCPUs (AMD EPYC)."]}}